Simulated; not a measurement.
{"formula": "Y5RhPd2", "space_group": "Pbam", "property": "optical response and colour of a metal", "method": {"name": "r²SCAN", "program": "dft", "known_error": "In our tests on 21 metals, its reflectance near 633 nm missed the measured one by 4 percentage points in the median, but by 19 to 28 in copper, TiN and AuAl₂, and in an earlier test by 38 in VN."}, "notes": ["The spectrum is that of independent particles, without local fields or spin–orbit coupling. The free electrons' damping isn't calculated, but taken as 0.1 eV. The transitions between bands are smeared by 0.1 eV, and their lifetimes, which would smooth peaks and dips, are left out.", "A reflectance is a flat surface's at normal incidence, and the colour is that of its mirror reflection in daylight. They and ε are means over polarisations. The film is free-standing and has that mean ε, and the sunlight is AM1.5G. The sphere is far smaller than the wavelength, and a value for a range is a mean over photon energy. The dip is the lowest clear local minimum from 390 to 750 nm, and its place is only rough.", "The lowest plasmon is taken as the first energy at which ε₁ rises through zero with an ε₂ under 2, or under 5 if that zero is sharp. The strongest peak of energy loss can lie far higher. Over 8 eV ε₁ often grazes zero, so the plasmon can be many eV wide, and another zero could have counted. Its energy hasn't been tested against measurement."], "structure": {"cell": {"a": 7.865, "b": 11.943, "c": 4.244}, "sites": [["Y", "2a", 0, 0, 0], ["Y", "4g", 0.1611, 0.2996, 0], ["Y", "4h", 0.1776, 0.5885, 0.5], ["Rh", "2c", 0, 0.5, 0], ["Pd", "4h", 0.0466, 0.8289, 0.5]], "relaxed_in": "r²SCAN", "starting_structure": "a calculated one from the Alexandria database"}, "values": {"unscreened_plasma_energy_of_free_electrons_eV": 2.54, "least_unscreened_plasma_energy_over_polarisations_eV": 2.06, "polarisation_of_plasmon_and_onset": "along c", "lowest_plasmon_eV": 11.84, "interband_onset_eV": null, "reflectance_percent": {"450 nm": 36, "550 nm": 51, "633 nm": 58, "650 nm": 58}, "permittivity_at_633_nm": {"ε1": -5.6, "ε2": 15}, "dip_in_reflectance": {"wavelength_nm": 470, "reflectance_percent": 35}, "interband_ε2": {"0.5 eV": 76, "0.75 eV": 49, "1 eV": 32, "1.25 eV": 26, "1.5 eV": 22, "2 eV": 14, "3 eV": 10, "5 eV": 5.9}, "plasmonic_quality_−ε1/ε2_at_633_nm": 0.37, "colour_CIELAB": {"L*": 76, "a*": 3, "b*": 16, "C*": 16}, "sunlight_absorbed_by_an_opaque_piece_percent": 43, "daylight_through_a_10_nm_film_percent": 38, "width_of_hyperbolic_range_eV": 0.0, "absorption_of_a_small_sphere_in_water_um2_per_um3": {"400 to 700 nm": 22, "700 to 1350 nm": 6.0}, "mean_interband_ε2_from_800_to_2500_nm": 38}, "ground_state": {"method": "r²SCAN", "program": "dft", "energy_above_hull_meV_per_atom": 35, "magnetic_order": "none"}, "notes_on_the_results": {"notes": ["The free electrons' plasma energy is 2.54 eV (2.1 along a, 2.1 along b and 3.3 along c). The plasmon is given for light polarised along c, where the crystal conducts best. That polarisation's ε₁ first rises through zero at 2.52 eV, but with an ε₂ of 6.3 that is too damped to count as a plasmon. The lowest zero that is sharp, or has little loss, is the plasmon at 11.84 eV.", "Up to 8 eV, the mean ε₂ of the transitions between bands has a local peak of 12 at 3.5 eV. For light polarised along c, the ε₂ of the transitions between bands is already over 1 at 0.3 eV, the lowest energy that is looked at, so no onset is given. A clear window, in which it stays under 1 just above the plasmon, is looked for only where the plasmon lies under 5 eV.", "Between 0.5 and 5 eV, a small sphere of it in water absorbs with its most prominent peak at 2.42 eV, where its cross-section for each volume is 29 μm² per μm³ and ε is −1.5 + 6.2i for the polarisation that absorbs most. By 5 eV that cross-section has risen further, to 89. The sphere's plasmon needs ε₁ near −3.5 and a small ε₂.", "From 1.11 eV to 1.57 eV, ε₁ is negative for one polarisation and positive for another, and that is the widest of several such stretches. But to count as hyperbolic it has to be larger in size than ε₂ in both, and no such range is 0.05 eV wide. Within that stretch it comes nearest at 1.32 eV, where ε is 3.2 + 23i along a, −7.4 + 34i along b and −9.5 + 20i along c."]}, "run_times": {"this_property": ["r²SCAN single point with independent-particle optics (16 atoms, 162 k-points, 300 bands, k·p interpolation between the k-points): 74 s on 16 vCPUs (AMD EPYC)."]}}